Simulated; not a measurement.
{"formula": "YMgFe", "space_group": "C2/m", "property": "relaxed structure and formation energy", "method": {"name": "r²SCAN", "program": "dft", "known_error": "On magnetic metals in our tests, it missed measured formation enthalpies by 0.08 eV per atom and volumes by 2% on average. Its competing phases and elements may have used any of our builds. Put on one zero, their energies agreed within 0.13 meV per atom in nine of ten, but about one magnetic run in fifty ended in another state."}, "notes": ["A learned potential took the relaxation's first steps, and DFT finished it. No distortion of lower symmetry was looked for, except any that an order of spins or orbitals brings, so the crystal may be unstable against one.", "The hull is built from a list of measured and predicted phases of these elements, in the same method. Most of those were relaxed by a learned potential and then loosely by DFT, which in a few left the potential's cell as it was.", "In our tests the cohesive energies of 22 transition metals missed by 0.4 eV per atom on average, and a compound carries its elements' errors in proportion.", "The states at the Fermi level are averaged over about 0.1 eV.", "The formation energy is relative to hcp Y (ferromagnetic in r²SCAN, unlike the real metal; the moments lower that metal by about 40 meV per Y atom), hcp Mg and ferromagnetic bcc Fe.", "Our list of phases has no other structure of this formula, so none was compared.", "r²SCAN puts the magnetic metals Cr, Fe and Co too low in energy beside many of their compounds, so one that has been made can seem unstable, most of all where that element is among its competing phases. In our tests, the formation energies of CoSb, Co₂P, Zr₂Co, HfCo₂, FeGe, FeSi and Cr₃Si lay about 0.1 to 0.2 eV per atom above measured ones, but those of Pt's alloys with Cr or Fe (CrPt₃, FePt, FePt₃ and Fe₃Pt) lay about as far below.", "r²SCAN can give a metal moments that are too large, or that the real one lacks, and can choose the wrong order."], "structure": {"cell": {"a": 13.077, "b": 3.782, "c": 5.483, "beta": 98.05}, "sites": [["Y", "4i", 0.1343, 0, 0.3292], ["Mg", "4i", 0.4182, 0, 0.1924], ["Fe", "4i", 0.2301, 0, 0.8738]], "relaxed_in": "r²SCAN", "before_relaxation": {"source": "a calculated one from the Alexandria database", "space_group": "C2/m", "cell": {"a": 13.449, "b": 3.809, "c": 5.216, "beta": 103.01}, "sites": [["Y", "4i", 0.1418, 0, 0.3321], ["Mg", "4i", 0.4222, 0, 0.208], ["Fe", "4i", 0.2347, 0, 0.9066]]}}, "values": {"formation_energy_eV_per_atom": 0.082, "energy_above_hull_meV_per_atom": 157, "cohesive_energy_eV_per_atom": 3.42, "band_gap_eV": 0.0, "states_at_fermi_level_per_eV_per_atom": 0.7, "unenhanced_sommerfeld_coefficient_mJ_per_K2_per_mol_of_atoms": 1.64, "density_g_per_cm3": 4.18, "volume_Å3_per_atom": 22.37, "magnetic_order": "ferromagnetic", "kind_of_order_is_decided_in_this_method": true, "net_moment_μB_per_formula_unit": 1.95, "dimensions_of_bonding": 3, "is_polar": false, "nearest_neighbours_Å": {"Fe–Fe": 2.36, "Mg–Fe": 2.7, "Y–Fe": 2.92}, "neighbours": {"Y": "4 Fe (2 at 2.92, 1 at 2.95 and 1 at 3.07 Å), 6 Mg (2 at 3.38, 2 at 3.40 and 2 at 3.42 Å) and 4 Y (2 at 3.78 and 2 at 3.83 Å)", "Mg": "3 Fe (2 at 2.70 and 1 at 2.81 Å), 1 Mg at 3.21 Å and 6 Y (2 at 3.38, 2 at 3.40 and 2 at 3.42 Å)", "Fe": "2 Fe at 2.36 Å (107° apart), 3 Mg (2 at 2.70 and 1 at 2.81 Å) and 4 Y (2 at 2.92, 1 at 2.95 and 1 at 3.07 Å)"}, "lowest_mixture_of_other_formulas": [{"formula": "YMg", "space_group": "Pm-3m", "share_of_atoms": 0.667, "formation_energy_eV_per_atom": -0.112, "structure_is_from": "the Materials Project"}, {"formula": "Fe", "share_of_atoms": 0.333}], "energy_above_that_mixture_meV_per_atom": 157}, "run_times": {"relaxation_and_ground_state": ["The learned potential PET-OMat, first guess at the structure, which DFT may not use (6 atoms): 7 s on 4 vCPUs (Intel Xeon).", "r²SCAN single point, 8 runs: from 12 s (6 atoms, 360 k-points, light settings) to 57 s (6 atoms, 360 k-points, spin-polarised, light settings) on 4 vCPUs (Intel Xeon), summing to 3.8 min.", "r²SCAN single point, 20 runs (spin-polarised): from 4 s (6 atoms, 432 k-points, light settings) to 88 s (24 atoms, 200 k-points) on 16 vCPUs, summing to 7.2 min.", "r²SCAN relaxation, 8 runs: from 6 s (6 atoms, 288 k-points, 9 steps) to 64 s (12 atoms, 160 k-points, spin-polarised, 10 steps) on 16 vCPUs, summing to 4.7 min.", "r²SCAN single point with band energies (6 atoms, 800 k-points, bands at 432 k-points, spin-polarised): 34 s on 16 vCPUs (Intel Xeon).", "Together these used 3.6 vCPU-hours."]}}